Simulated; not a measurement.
{"formula": "C32H30N4O10", "space_group": "P-1", "property": "orbital make-up of the electronic states", "method": {"name": "r²SCAN+rVV10, with Löwdin's projections of the states", "program": "our DFT code", "known_error": "In our tests on 61 crystals, our DFT code and VASP agreed within 0.05 eV on a centre and 1 point on a share nine times in ten, but another choice of orbitals often changes a share by 10 to 60% of itself, and typically moves a centre by 0.1 eV, or by 0.3 for an early metal's d and 0.7 for a metal's p."}, "notes": ["Our DFT code projects the states on free atoms' orbitals, made orthogonal by Löwdin's method, and our own script averages over energy, so counts and shares are approximate.", "A shell's centre is the mean energy of the middle 80% of its filled states, over all its element's atoms, and its marks are the means around their 10% and 90% points. Its count includes its share of the bonds, so a formally empty shell has one too.", "What a shell has below the lowest energy that is counted, as in the 2s bands of N, O and F, is left out, so its count can be short.", "Energies are from the valence-band top, and states are counted down to −12 eV. A shell may have gaps between its marks, so its centre is a mean and needn't be a level. Weight in a distant band can pull a mark far out, and the centre too.", "The shares of the highest filled and the lowest empty state are means over any states that are degenerate with them. Those within 0.3 eV can differ, since a flatter band nearby can outweigh that state.", "The rest of the states lies in shells that aren't named, such as most elements' outer s, or in no orbital, as between the atoms.", "The remaining notes are on the crystal's structure and ground state.", "In a crystal of molecules, the gap in r²SCAN+rVV10 was typically 35 to 45% narrower than by G₀W₀ in our tests."], "values": {"filled_shells": {"C 2p": {"electrons_per_atom": 2.7, "centre_eV": -4.93, "lower_mark_eV": -9.5, "upper_mark_eV": -1.1}, "H 1s": {"electrons_per_atom": 0.6, "centre_eV": -5.84, "lower_mark_eV": -9.8, "upper_mark_eV": -2.9}, "O 2p": {"electrons_per_atom": 4.7, "centre_eV": -3.71, "lower_mark_eV": -8.0, "upper_mark_eV": -0.9}, "N 2p": {"electrons_per_atom": 3.6, "centre_eV": -3.73, "lower_mark_eV": -9.4, "upper_mark_eV": -0.7}}, "shares_within_0.3_eV_of_the_valence_band_top_percent": {"C 2p": 88, "N 2p": 8, "O 2p": 3, "the rest": 1}, "shares_within_0.3_eV_of_the_conduction_band_bottom_percent": {"C 2p": 71, "N 2p": 24, "the rest": 4}, "shares_of_the_highest_filled_state_percent": {"C 2p": 92, "N 2p": 5, "O 2p": 2}, "shares_of_the_lowest_empty_state_percent": {"C 2p": 71, "N 2p": 25, "the rest": 4}}, "structure": {"cell": {"a": 7.692, "b": 9.747, "c": 10.537, "alpha": 82.74, "beta": 67.11, "gamma": 73.21}, "sites": [["C", "2i", -0.0001, 0.3167, 0.412], ["C", "2i", 0.0502, 0.7532, 0.3544], ["C", "2i", 0.096, 0.1189, 0.5989], ["C", "2i", 0.1017, 0.6543, 0.4476], ["C", "2i", 0.1159, 0.7135, 0.9718], ["C", "2i", 0.1595, 0.0159, 0.6912], ["C", "2i", 0.1831, 0.0962, 0.4548], ["C", "2i", 0.2414, 0.5676, 0.9902], ["C", "2i", 0.3017, 0.8939, 0.6423], ["C", "2i", 0.3265, 0.963, 0.4035], ["C", "2i", 0.386, 0.8637, 0.4988], ["C", "2i", 0.397, 0.2886, 0.6922], ["C", "2i", 0.4352, 0.5752, 0.9927], ["C", "2i", 0.4532, 0.3578, 0.141], ["C", "2i", 0.4682, 0.1857, 0.7781], ["C", "2i", 0.471, 0.2643, 0.5531], ["H", "2i", 0.029, 0.6055, 0.6658], ["H", "2i", 0.0941, 0.0374, 0.8006], ["H", "2i", 0.1099, 0.186, 0.0726], ["H", "2i", 0.1205, 0.7351, 0.2443], ["H", "2i", 0.1567, 0.5201, 0.0859], ["H", "2i", 0.2147, 0.5557, 0.4133], ["H", "2i", 0.2195, 0.9642, 0.0392], ["H", "2i", 0.266, 0.4979, 0.9084], ["H", "2i", 0.2865, 0.386, 0.7358], ["H", "2i", 0.3537, 0.816, 0.711], ["H", "2i", 0.3013, 0.0133, 0.138], ["H", "2i", 0.2917, 0.224, 0.2164], ["H", "2i", 0.4147, 0.2016, 0.8883], ["H", "2i", 0.4104, 0.6405, 0.078], ["H", "2i", 0.4224, 0.3404, 0.4814], ["O", "2i", 0.0223, 0.29, 0.0698], ["O", "2i", 0.141, 0.8245, 0.996], ["O", "2i", 0.25, 0.0449, 0.0632], ["O", "2i", 0.3791, 0.2598, 0.1232], ["O", "2i", 0.4333, 0.3968, 0.2528], ["N", "2i", 0.1372, 0.1972, 0.3644], ["N", "2i", 0.398, 0.9362, 0.2676]], "relaxed_in": "r²SCAN+rVV10", "starting_structure": "a measured one from the Crystallography Open Database"}, "ground_state": {"method": "r²SCAN+rVV10", "program": "our DFT code", "energy_above_hull_meV_per_atom": 170, "magnetic_order": "none"}, "notes_on_the_results": {"notes": ["The remaining notes are on the crystal's structure and ground state.", "Its volume ends 7% smaller than in the measured structure from which it began. The calculation leaves out thermal and zero-point expansion."]}, "run_times": {"this_property": ["Our DFT code, r²SCAN+rVV10 single point with density of states (76 atoms, 36 k-points, 288-point k-mesh for the density of states): 3.8 min on 16 vCPUs (Intel Xeon)."]}}